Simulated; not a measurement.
{"formula": "Ag2In2GeSe6", "space_group": "Cc", "property": "the gap, split-off energies, and Rashba and valley splittings of an insulator", "method": {"name": "a study of the band edges with spin–orbit coupling, starting from the crystal as relaxed in r²SCAN+rVV10", "program": "dft", "settings": {"functional": "r2SCAN"}, "run_in": "r²SCAN with spin–orbit coupling", "as_run": ["The DFT code calculated the crystal again in r²SCAN with spin–orbit coupling, self-consistently and with no atom moved."], "in_general": "The DFT code finds the band edges self-consistently with spin–orbit coupling, on the ground state's structure. A Rashba or other linear coefficient is half the slope at which the spins' branches part, from where time reversal joins them. In r²SCAN, split-off energies lie typically 5% under the measurements in Carrier and Wei (arXiv:cond-mat/0403409). One giant Rashba splitting matches Sakano's photoemission (arXiv:1205.3005). The gaps are too narrow. The DFT code gives the levels and spins. Our own scripts take their differences and slopes, and take the crystal field out of a split-off energy by Hopfield's model."}, "notes": ["The DFT code calculated the crystal again in r²SCAN with spin–orbit coupling, self-consistently and with no atom moved."], "structure": {"cell": {"a": 12.758, "b": 7.512, "c": 12.707, "beta": 109.69}, "sites": [["Ag", "4a", 0, 0.0906, 0], ["Ag", "4a", 0.2044, 0.2883, 0.6659], ["In", "4a", 0.0231, 0.4051, 0.3102], ["In", "4a", 0.3406, 0.0632, 0.0084], ["Ge", "4a", 0.2747, 0.2364, 0.2502], ["Se", "4a", 0.0135, 0.2612, 0.4942], ["Se", "4a", 0.1953, 0.0082, 0.8072], ["Se", "4a", 0.1967, 0.2666, 0.0567], ["Se", "4a", 0.2305, 0.4863, 0.3374], ["Se", "4a", 0.3941, 0.2347, 0.6217], ["Se", "4a", 0.4674, 0.2455, 0.2949]], "relaxed_in": "r²SCAN+rVV10", "starting_structure": "a measured one from the Crystallography Open Database"}, "values": {"band_gap_with_spin–orbit_coupling_in_r²SCAN_in_eV": 0.8, "split-off_energy_of_the_valence_edge_in_r²SCAN_in_eV": null, "spin_splitting_at_the_valence_edge_in_r²SCAN_in_meV": 0, "linear_coefficient_of_the_valence_edge's_spin_splitting_in_r²SCAN_in_eV_Å": 0.08, "share_of_Rashba's_pattern_in_the_valence_edge's_spins_in_r²SCAN_in_%": 36, "share_of_the_valence_edge's_spins_on_one_axis_in_r²SCAN_in_%": 63, "overall_share_of_the_valence_edge's_spins_on_one_axis_in_r²SCAN_in_%": 63, "split-off_energy_of_the_conduction_edge_in_r²SCAN_in_eV": null, "spin_splitting_at_the_conduction_edge_in_r²SCAN_in_meV": 0, "linear_coefficient_of_the_conduction_edge's_spin_splitting_in_r²SCAN_in_eV_Å": 0.06, "share_of_Rashba's_pattern_in_the_conduction_edge's_spins_in_r²SCAN_in_%": 95, "share_of_the_conduction_edge's_spins_on_one_axis_in_r²SCAN_in_%": 61, "overall_share_of_the_conduction_edge's_spins_on_one_axis_in_r²SCAN_in_%": 61, "valley_splitting_of_the_valence_edge_in_r²SCAN_in_meV": 0}, "notes_on_the_results": {"notes": ["Band gap with the coupling: 0.80 eV, direct, at Γ, against 0.81 eV without it.", "Without the coupling, neither edge is a threefold level that lies clear of the other bands, so no split-off energy is given.", "Spins at the valence edge: the band's two branches lie within 1 meV of each other. Near Γ they part by 2αk, with a linear coefficient α of 0.08 eV Å along [0 1 0], 0.06 along [1 0 2], and next to nothing at right angles to both. The spins mix Rashba's pattern with Dresselhaus's. Their component along any one axis makes up at most 63% of their squared length, with each direction of k weighted by its splitting squared. Rashba's pattern makes up 36% of the spins' squared length, with the same weights.", "Spins at the conduction edge: the band's two branches lie within 1 meV of each other. Near Γ they part by 2αk, with a linear coefficient α of 0.06 eV Å roughly along [1 0 −3], 0.05 along [0 1 0], and next to nothing at right angles to both. The spins circle round the point at right angles to k, in Rashba's pattern. Their component along any one axis makes up at most 61% of their squared length, with each direction of k weighted by its splitting squared. Rashba's pattern makes up 95% of the spins' squared length, with the same weights."]}, "run_times": {"this_calculation": ["r²SCAN single point (22 atoms, 18 k-points): 42 s on 4 vCPUs (AMD EPYC).", "r²SCAN single point (22 atoms, 75 k-points): 28 s on 16 vCPUs (AMD EPYC).", "r²SCAN single point with band energies, 2 runs (22 atoms, 48 k-points): 23 s (bands at 5 k-points) and 80 s (bands at 87 k-points) on 16 vCPUs (AMD EPYC).", "r²SCAN+SOC single point with band energies (22 atoms, 30 k-points, with a search for the band edges over many further k-points): 4.1 min on 16 vCPUs (AMD EPYC).", "Together these used 1.7 vCPU-hours."]}}